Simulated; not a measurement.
{"material": "amorphous SiO₂/largely crystalline HfO₂ with an oxide layer of 50% Al and 50% Ca, at 3.6×10¹⁴ cations/cm²", "family": "thinner and thicker dipole layers between amorphous silica and largely crystalline hafnia", "design": {"dopant": "Al", "codopant": "Ca", "share": 50, "cations": 4}, "added_cations_1e14_per_cm2": {"Al": 1.81, "Ca": 1.81}, "method": "Learned potentials made this structure. NEP89 quenched the two films, and PET-MAD relaxed them, and then, with every mass set to 25 u, melted the middle of the stack at 5000 K, held it at 3200 K for 4.5 ps, cooled it to 1400 K in 9 ps and then to 100 K, and relaxed it. r²SCAN at 500 eV (PAW, Γ point, dipole correction) then relaxed it for up to 12 steps, towards 0.12 eV/Å. Atoms tagged 0 stayed where the potentials put them, and those tagged 2 moved as one body. The undoped stacks' and crystalline oxides' values were calculated beforehand in the DFT code, with the same PAW files. A threshold shift is the vacuum step of a blank, which is the same stack with a layer of HfO₂, less this stack's. The blank's layer has as many cations as this one. What HSE06 adds to the blank is taken from a blank with eight. No cell was tested for whether bonds still join the silica to the hafnia.", "check_against_measurements": "At this dose the method failed its check. With La, Al and Y, mean shifts from the blank were 0.165 V off, where predicting no shift gives 0.166, though the three came out in the measured order. From the stack with no layer, which wasn't the check's zero, they were 0.05 V off. The measured values were interpolated or scaled from other doses, and the other elements and quantities are unchecked at this one. Measured with Al alone, in other stacks: +40 mV for each 10¹⁴/cm² (Suarez-Segovia et al., IEEE Electron Device Letters), and +0.12 V for 0.56 nm of its oxide (Zheng et al., IEEE Transactions on Electron Devices, 2022). No measured shift was compared for Ca.", "limits": "There is no silicon channel, gate metal or fixed charge, and the layer was put at the interface by hand. The potentials have no explicit long-range electrostatics. PET-MAD's energies favour large dipoles more than r²SCAN's do, so it probably exaggerates differences between layers. The slab's free faces can set its gap. The melt's height is fixed by an assumed volume for each oxide, which the added thickness mostly repeats.", "note": "This is one small glass. Its step scatters from glass to glass by 0.6 to 1.2 V, depending on the layer, so only the mean of many is a prediction. A state's shares are as the DFT code divides it among the atoms, and another division would give other shares.", "zero_of_the_shifts": "The blank only adds HfO₂ to HfO₂, which should shift nothing, yet its vacuum step lies 0.21 ± 0.05 V from that of the stack with no layer, for an unknown cause. So the zero of these shifts is unsure by about that much, and those from the blank were mostly more negative than the measured ones.", "threshold_shift_of_all_cells_V": {"mean": -0.305, "standard_error": 0.076, "cells": 128, "mean_from_the_stack_with_no_layer": -0.091}, "r2SCAN": {"vacuum_step_hafnia_less_silica_eV": -1.195, "slab_gap_eV": 3.994, "highest_filled_state_shares": {"O": 0.93, "Si": 0.07, "Hf": 0.0, "Ca": 0.0, "Al": 0.0}, "lowest_empty_state_shares": {"O": 0.41, "Si": 0.0, "Hf": 0.58, "Ca": 0.0, "Al": 0.0}, "threshold_shift_V": -0.67, "largest_force_left_eV_per_angstrom": 0.046, "dopants": {"Al": {"effective_coordination_number": 3.94, "oxygen_bond_angstrom": 1.773, "share_of_its_oxygens_on_Si": 0.62, "share_of_its_oxygens_on_Hf": 0.5}, "Ca": {"effective_coordination_number": 4.53, "oxygen_bond_angstrom": 2.327, "share_of_its_oxygens_on_Si": 0.4, "share_of_its_oxygens_on_Hf": 0.7}}, "Si_O_Si_bridges": 41, "oxygens_on_one_Si": 13, "O_O_bonds": 0}, "structure_from_the_learned_potentials": {"cell_angstrom": [10.5, 10.5, 28.0], "elements": "O Si O O Si Si O O O O O Si O Si O Si O O Si O O O O Si Si O Si O Si O Si O O O Si Si O O Si O O O Si O Si O Si Si Si O O O Si Si O O O Si O O O O O O O Si O O O O O O O O O Hf Hf O O O O O O O O Hf O O O O O O O Hf O O O O O O Hf Hf O O O O Hf O Hf Hf O O O Hf Hf O O O O Hf O O O Hf O Hf O O O Hf Hf Hf O Hf O Hf O Hf Hf Hf Hf O O Hf Ca O O Ca O Al Al O O", "tags": "100000110010011000101101101111001010101110010001001100001110001000001010212211122222122112221212211112211111122111121221112122222222221111221111111111111", "positions_angstrom": [[8.445, 9.347, 9.893], [5.124, 1.172, 6.486], [5.323, 3.706, 8.824], [8.865, 1.651, 6.189], [7.66, 2.62, 6.708], [10.136, 1.412, 7.159], [9.752, 1.184, 13.999], [3.444, 0.26, 11.025], [8.237, 4.099, 6.455], [4.528, 6.225, 8.83], [10.156, 8.872, 12.362], [8.641, 9.618, 8.316], [7.549, 8.554, 5.464], [3.628, 1.143, 12.416], [3.026, 2.606, 12.148], [0.167, 6.698, 8.85], [8.772, 8.165, 7.614], [3.753, 8.69, 9.291], [2.813, 9.965, 9.718], [9.89, 0.076, 8.037], [9.08, 3.894, 10.415], [5.203, 1.233, 12.795], [0.75, 8.021, 8.054], [9.086, 7.79, 13.035], [0.767, 8.339, 11.271], [2.434, 0.303, 8.35], [7.31, 8.69, 10.873], [7.934, 7.596, 11.908], [2.252, 3.714, 11.263], [3.272, 4.374, 10.198], [5.025, 7.752, 8.875], [9.002, 6.321, 5.646], [6.133, 1.705, 10.48], [10.246, 2.674, 8.188], [8.49, 2.207, 13.833], [6.013, 2.256, 9.021], [0.892, 9.427, 15.854], [3.163, 4.462, 7.427], [10.22, 3.195, 9.713], [1.581, 4.777, 12.232], [6.708, 9.922, 11.72], [3.552, 1.296, 6.106], [1.809, 5.321, 7.124], [1.856, 7.65, 12.241], [9.44, 5.14, 6.674], [1.423, 5.681, 8.677], [2.34, 0.419, 6.74], [2.368, 5.521, 15.825], [8.935, 7.883, 6.005], [7.305, 10.165, 7.591], [1.385, 9.47, 10.332], [9.283, 3.559, 16.776], [4.047, 4.688, 8.819], [1.264, 8.144, 6.505], [5.156, 1.198, 8.124], [0.493, 4.634, 6.404], [6.188, 7.952, 9.982], [6.51, 1.024, 11.879], [7.799, 1.77, 12.428], [9.471, 5.82, 8.151], [0.996, 1.225, 6.334], [10.416, 8.448, 5.601], [9.953, 6.448, 13.506], [2.024, 6.709, 6.258], [6.22, 2.295, 5.996], [6.49, 9.203, 6.543], [7.465, 2.416, 8.312], [5.609, 8.139, 7.399], [10.494, 7.188, 10.374], [2.268, 9.375, 6.217], [1.152, 2.888, 10.358], [5.518, 10.246, 5.808], [4.328, 4.954, 22.486], [3.78, 4.774, 15.58], [6.813, 10.202, 20.718], [8.288, 3.203, 22.105], [7.533, 7.089, 17.334], [5.497, 8.347, 18.935], [0.957, 4.646, 15.87], [1.563, 3.199, 20.719], [4.331, 8.451, 22.482], [6.81, 3.204, 20.722], [9.535, 3.211, 20.518], [4.331, 1.452, 22.483], [10.472, 4.595, 18.813], [5.698, 4.954, 21.012], [4.288, 10.205, 20.525], [8.166, 1.628, 18.553], [7.374, 1.962, 14.99], [1.563, 6.699, 20.721], [1.888, 1.447, 22.533], [9.583, 1.455, 22.471], [8.157, 8.584, 18.398], [0.45, 4.95, 21.004], [3.465, 10.116, 16.365], [7.142, 8.454, 22.534], [1.888, 4.947, 22.534], [0.359, 1.26, 18.587], [8.553, 8.569, 14.336], [3.083, 1.039, 18.52], [9.724, 10.037, 15.009], [0.453, 8.449, 21.002], [4.284, 6.705, 20.527], [4.586, 2.211, 16.375], [0.334, 9.017, 18.665], [5.561, 1.362, 18.927], [4.644, 10.108, 18.248], [1.685, 1.594, 16.225], [9.261, 5.036, 15.307], [0.453, 1.449, 21.001], [7.144, 1.452, 22.532], [2.463, 6.448, 17.173], [7.287, 5.412, 15.605], [9.12, 10.277, 18.521], [4.155, 2.82, 18.373], [1.888, 8.451, 22.533], [5.46, 6.814, 16.862], [6.812, 6.702, 20.723], [1.566, 10.2, 20.716], [0.806, 3.026, 17.35], [7.67, 5.544, 18.501], [9.326, 6.741, 16.494], [9.581, 4.955, 22.478], [8.496, 3.723, 18.639], [9.583, 8.451, 22.474], [8.289, 6.701, 22.106], [4.283, 3.208, 20.528], [9.536, 6.704, 20.517], [7.141, 4.952, 22.536], [3.034, 3.198, 22.112], [8.289, 10.201, 22.103], [5.7, 1.452, 21.011], [9.539, 10.203, 20.517], [3.035, 10.199, 22.109], [2.998, 8.73, 18.411], [6.914, 1.459, 16.84], [8.791, 0.194, 16.547], [4.08, 6.95, 18.398], [3.035, 6.699, 22.112], [5.701, 8.453, 21.011], [1.715, 10.258, 17.671], [4.749, 4.93, 18.475], [2.438, 3.7, 18.049], [5.58, 4.798, 16.466], [2.68, 8.805, 14.625], [2.116, 6.544, 14.572], [6.558, 3.38, 17.541], [0.33, 6.77, 18.104], [3.042, 0.574, 13.847], [3.306, 1.212, 15.568], [1.245, 6.214, 13.077], [6.104, 10.198, 16.914], [9.013, 3.723, 13.864]]}, "structure_after_r2SCAN": {"cell_angstrom": [10.5, 10.5, 28.0], "elements": "O Si O O Si Si O O O O O Si O Si O Si O O Si O O O O Si Si O Si O Si O Si O O O Si Si O O Si O O O Si O Si O Si Si Si O O O Si Si O O O Si O O O O O O O Si O O O O O O O O O Hf Hf O O O O O O O O Hf O O O O O O O Hf O O O O O O Hf Hf O O O O Hf O Hf Hf O O O Hf Hf O O O O Hf O O O Hf O Hf O O O Hf Hf Hf O Hf O Hf O Hf Hf Hf Hf O O Hf Ca O O Ca O Al Al O O", "tags": "100000110010011000101101101111001010101110010001001100001110001000001010212211122222122112221212211112211111122111121221112122222222221111221111111111111", "positions_angstrom": [[8.445, 9.348, 9.894], [5.124, 1.172, 6.486], [5.323, 3.706, 8.824], [8.865, 1.651, 6.189], [7.66, 2.62, 6.708], [10.136, 1.412, 7.159], [9.874, 0.98, 13.783], [3.522, 0.263, 10.936], [8.237, 4.099, 6.455], [4.528, 6.225, 8.83], [10.155, 8.785, 12.406], [8.641, 9.618, 8.316], [7.549, 8.554, 5.464], [3.69, 1.087, 12.347], [3.089, 2.557, 12.125], [0.167, 6.698, 8.85], [8.772, 8.165, 7.614], [3.753, 8.69, 9.291], [2.816, 9.959, 9.703], [9.89, 0.076, 8.037], [9.188, 3.976, 10.403], [5.257, 1.209, 12.764], [0.75, 8.021, 8.054], [9.076, 7.615, 12.975], [0.778, 8.32, 11.279], [2.434, 0.303, 8.35], [7.32, 8.634, 10.844], [7.954, 7.499, 11.816], [2.279, 3.619, 11.225], [3.272, 4.341, 10.18], [5.025, 7.752, 8.875], [9.002, 6.321, 5.646], [6.11, 1.633, 10.446], [10.246, 2.674, 8.188], [8.621, 2.002, 13.621], [6.013, 2.256, 9.021], [0.976, 9.168, 15.614], [3.163, 4.462, 7.427], [10.275, 3.184, 9.716], [1.558, 4.669, 12.153], [6.658, 9.817, 11.713], [3.552, 1.296, 6.106], [1.809, 5.321, 7.124], [1.868, 7.581, 12.21], [9.44, 5.14, 6.674], [1.423, 5.681, 8.677], [2.34, 0.419, 6.74], [2.416, 5.228, 15.632], [8.935, 7.883, 6.005], [7.305, 10.165, 7.591], [1.404, 9.48, 10.38], [9.323, 3.241, 16.555], [4.047, 4.688, 8.819], [1.264, 8.144, 6.505], [5.156, 1.198, 8.124], [0.493, 4.634, 6.404], [6.2, 7.91, 9.956], [6.531, 0.933, 11.822], [7.915, 1.598, 12.214], [9.471, 5.82, 8.151], [0.996, 1.225, 6.334], [10.416, 8.448, 5.601], [9.974, 6.292, 13.358], [2.024, 6.709, 6.258], [6.22, 2.295, 5.996], [6.49, 9.203, 6.543], [7.465, 2.416, 8.312], [5.609, 8.139, 7.399], [10.493, 7.2, 10.367], [2.268, 9.375, 6.217], [1.198, 2.77, 10.321], [5.518, 10.246, 5.808], [4.322, 4.64, 22.243], [3.82, 4.488, 15.341], [6.807, 9.889, 20.476], [8.282, 2.889, 21.862], [7.577, 6.805, 17.052], [5.531, 8.047, 18.69], [1.014, 4.347, 15.658], [1.557, 2.886, 20.477], [4.324, 8.138, 22.24], [6.804, 2.89, 20.48], [9.529, 2.898, 20.275], [4.325, 1.139, 22.24], [10.486, 4.292, 18.583], [5.692, 4.64, 20.77], [4.282, 9.891, 20.283], [8.205, 1.322, 18.326], [7.484, 1.741, 14.752], [1.557, 6.386, 20.479], [1.882, 1.134, 22.29], [9.577, 1.141, 22.229], [8.19, 8.284, 18.132], [0.443, 4.636, 20.762], [3.543, 9.869, 16.14], [7.136, 8.14, 22.291], [1.882, 4.634, 22.292], [0.4, 0.955, 18.38], [8.522, 8.343, 14.291], [3.128, 0.736, 18.281], [9.836, 9.808, 14.757], [0.446, 8.135, 20.76], [4.278, 6.391, 20.284], [4.642, 1.981, 16.158], [0.359, 8.713, 18.425], [5.598, 1.067, 18.684], [4.706, 9.81, 17.994], [1.719, 1.318, 16.025], [9.32, 4.736, 15.138], [0.447, 1.135, 20.759], [7.137, 1.138, 22.29], [2.507, 6.088, 17.018], [7.338, 5.108, 15.359], [9.149, 9.968, 18.274], [4.182, 2.528, 18.159], [1.882, 8.137, 22.29], [5.493, 6.497, 16.61], [6.806, 6.389, 20.48], [1.559, 9.887, 20.474], [0.837, 2.719, 17.159], [7.691, 5.266, 18.23], [9.392, 6.44, 16.275], [9.575, 4.642, 22.236], [8.498, 3.431, 18.409], [9.577, 8.138, 22.231], [8.283, 6.387, 21.864], [4.277, 2.894, 20.285], [9.53, 6.39, 20.275], [7.135, 4.639, 22.293], [3.028, 2.885, 21.869], [8.283, 9.888, 21.86], [5.694, 1.138, 20.768], [9.533, 9.89, 20.275], [3.029, 9.885, 21.866], [3.043, 8.424, 18.124], [7.007, 1.174, 16.59], [8.898, -0.052, 16.302], [4.136, 6.634, 18.162], [3.029, 6.385, 21.869], [5.695, 8.14, 20.768], [1.762, 9.95, 17.463], [4.826, 4.619, 18.246], [2.469, 3.395, 17.851], [5.636, 4.48, 16.219], [2.802, 8.575, 14.414], [2.165, 6.337, 14.454], [6.651, 3.085, 17.29], [0.378, 6.469, 17.89], [3.077, 0.404, 13.69], [3.347, 0.981, 15.402], [1.247, 6.1, 12.984], [6.183, 9.92, 16.666], [9.141, 3.514, 13.617]]}, "run_times": ["melt and quench of 2 cells with the learned potential PET-MAD, 64 runs (153 atoms): 3,004 to 7,152 s each on 4 vCPUs (AMD EPYC).", "r²SCAN relaxation, 128 runs (153 atoms): 80 to 699 s each on 16 vCPUs (AMD EPYC, Intel Xeon).", "HSE06 single point, 4 runs (153 atoms): 375 to 753 s each on 16 vCPUs (AMD EPYC, Intel Xeon)."]}